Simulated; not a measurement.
{"material": "amorphous Si₅₀As₂₀Te₃₀", "nominal_atomic_percent": {"As": 20.0, "Si": 50.0, "Te": 30.0}, "how_its_cells_were_made": "A learned potential (a NEP) cooled 6 melts of about 100 atoms (starting temperature 1200 K) at 0.7 K/ps, under 0.3 GPa, and another, PET-MAD, annealed them. VASP, in r²SCAN+rVV10 without spin, then relaxed each glass's atoms and volume at 0 K. The melts were cooled under a load, which was chosen to bring six trial glasses near their measured densities. So fast a quench leaves more disorder than a real glass has, and the composition may really crystallise or unmix.", "cell": "Number 2 of 6. One cell's values scatter about the glass's.", "atoms_in_the_cell": {"As": 20, "Si": 50, "Te": 30}, "structure": {"method": "A learned potential's quench, last relaxed in r²SCAN+rVV10 by our DFT code.", "cubic_cell_side_angstrom": 14.241, "positions_angstrom": {"As": [[8.57, 11.17, 2.73], [9.8, 13.27, 8.93], [2.58, 4.19, 4.01], [5.13, 13.64, 3.09], [0.36, 14.0, 6.92], [4.56, 3.96, 2.48], [2.1, 2.8, 9.11], [0.07, 3.22, 1.02], [1.65, 4.04, 13.5], [13.09, 4.08, 10.76], [12.98, 7.52, 9.24], [12.16, 14.09, 11.85], [7.5, 9.81, 8.32], [0.66, 5.0, 2.66], [2.23, 6.23, 10.38], [6.9, 0.49, 9.5], [11.39, 10.41, 6.76], [2.22, 9.83, 12.25], [0.29, 0.6, 11.89], [10.58, 1.65, 5.63]], "Si": [[5.05, 9.76, 2.52], [7.5, 11.37, 4.84], [3.11, 7.37, 0.77], [1.8, 1.66, 1.6], [11.06, 6.28, 8.45], [11.97, 2.48, 7.36], [6.09, 13.62, 7.57], [12.32, 10.18, 11.42], [6.04, 2.6, 8.79], [3.48, 3.04, 0.57], [0.12, 5.61, 9.42], [13.15, 0.83, 8.48], [5.17, 10.43, 0.28], [10.75, 11.98, 3.18], [1.27, 6.41, 13.83], [6.24, 7.7, 2.85], [8.58, 7.21, 2.71], [4.03, 0.27, 6.87], [0.13, 1.34, 5.14], [5.3, 11.46, 4.16], [9.86, 13.84, 6.61], [3.43, 0.06, 4.59], [13.74, 3.37, 6.11], [2.13, 0.58, 8.25], [9.69, 10.95, 8.44], [11.28, 12.43, 5.41], [5.29, 2.31, 13.47], [3.95, 8.81, 13.37], [9.8, 9.17, 3.22], [11.46, 4.03, 9.03], [10.83, 6.86, 6.11], [0.03, 2.13, 10.08], [2.07, 1.83, 3.89], [9.31, 4.03, 9.86], [9.97, 8.95, 5.55], [6.5, 5.94, 13.83], [4.99, 6.12, 1.5], [7.75, 9.4, 6.02], [6.56, 3.98, 12.44], [7.69, 13.46, 5.89], [13.23, 7.99, 11.63], [12.31, 0.27, 4.59], [13.21, 4.83, 4.36], [5.74, 11.4, 8.07], [6.22, 13.12, 13.22], [1.02, 4.38, 7.61], [12.1, 13.3, 9.61], [5.49, 13.66, 11.06], [1.3, 7.76, 11.91], [9.51, 5.78, 4.48]], "Te": [[1.78, 13.31, 10.28], [3.93, 10.89, 6.28], [13.44, 11.16, 9.4], [5.4, 4.57, 10.25], [2.64, 8.93, 2.71], [8.98, 6.51, 9.9], [11.34, 14.23, 2.24], [12.93, 6.79, 13.93], [7.45, 10.94, 13.51], [11.06, 4.32, 3.07], [3.91, 12.56, 14.06], [8.37, 2.88, 7.74], [0.92, 13.56, 1.38], [4.68, 2.71, 6.66], [1.72, 12.52, 3.9], [8.93, 6.2, 0.4], [5.92, 7.64, 5.4], [13.2, 7.17, 5.3], [8.78, 2.81, 11.98], [7.52, 5.19, 6.07], [2.68, 8.03, 8.56], [7.09, 0.87, 0.3], [9.9, 9.86, 10.72], [7.29, 0.69, 3.92], [5.75, 7.57, 12.05], [4.62, 11.37, 10.32], [12.0, 9.95, 2.22], [12.34, 11.92, 13.28], [2.69, 6.03, 6.56], [3.78, 1.11, 11.82]]}}, "density": {"method": "The volume that VASP's r²SCAN+rVV10 gave after the learned potential's quench.", "known_error": "It was about 4% under the measured density in 32 chalcogenide glasses and films.", "g_per_cm3": 3.87}, "thermal_conductivity": {"method": "Calculated by the harmonic theory of Allen and Feldman, in r²SCAN+rVV10 without spin, by our plane-wave PAW DFT code. That relaxed the cell's atoms again at its volume, to 0.003 eV/Å, and found its force constants by perturbation theory, at 300 eV and Γ. They were interpolated to 4×4×4 wavevectors, with the long-ranged forces of the Born charges. A mode's diffusivity sums its couplings to the others by the heat flux, and we gave that sum's delta function a Gaussian's standard deviation of 0.59 meV, which is four spacings of the lower half of the modes. The modes have Bose–Einstein statistics, and the structure is frozen at every temperature. Anharmonicity, the long free paths of sound waves, any electrons' heat and a film's interfaces are left out.", "known_error": "It usually reads low, and it failed its check on changes. For about 35 chalcogenide glasses and films at room temperature, it gave a median of about 0.75 of the measured value, and 0.6 to 1.15 for eight in ten. Most bulk selenides read about 0.7, as did Ge₂Sb₂Te₅, the best-measured film, while one laboratory's films and two Te-rich glasses mostly read high. It followed the changes among bulk Ge–Ga–Se glasses, but among like tellurides it did worse than assuming none. Other temperatures are unchecked, and many such glasses soften or crystallise below 600 K.", "at_300_k_w_per_m_k": 0.154, "along_x_y_and_z_at_300_k_w_per_m_k": [0.156, 0.168, 0.139], "by_temperature_w_per_m_k": {"100 K": 0.127, "150 K": 0.141, "200 K": 0.148, "250 K": 0.152, "300 K": 0.154, "400 K": 0.157, "500 K": 0.158, "600 K": 0.159}}, "dielectric_response": {"method": "Perturbation theory in r²SCAN+rVV10 by our DFT code, on one shifted k-point, with the ions' part from the harmonic modes at Γ. One soft mode can dominate that part in a cell.", "known_error": "These weren't checked against measurements, and defect levels in a quenched cell's gap can inflate them. In 99 chalcogenide cells the electronic constant was a median 6% above that of a method in VASP, and the static one 9%.", "electronic_dielectric_constant": 10.3, "static_dielectric_constant": 12.2, "mean_born_charges_e": {"As": -0.71, "Si": 0.81, "Te": -0.88}}, "run_times": ["r²SCAN+rVV10 relaxation, perturbation theory with a field and Allen–Feldman sums in our DFT code (100 atoms): 681 s on 16 vCPUs (AMD EPYC)."]}